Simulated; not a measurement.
{"formula": "Sc2NH2", "space_group": "P-3m1", "property": "Bader charges", "method": {"name": "r²SCAN, with Bader's analysis of the density", "program": "our DFT code", "known_error": "In our tests on over 100 crystals, our DFT code's and VASP's mean charges of an element differed by 0.01 e in the median, and by about 0.3 e at most, in perchlorates, where our DFT code's match a calculation with all the electrons."}, "notes": ["A Bader charge is not an oxidation state: in a salt it's usually smaller, and in an alloy it also counts how the atoms share the space.", "Our own script averages the atoms' charges, and gives any maximum of the density on a bond between two like atoms of a non-metal or metalloid to those atoms.", "Electrons between the atoms, as in an electride, count as an atom's unless the density has a maximum there."], "values": {"mean_charges_e": {"Sc": 1.74, "N": -1.93, "H": -0.77}, "mean_basin_volumes_Å3": {"Sc": 9.6, "N": 14.5, "H": 7.7}}, "structure": {"cell": {"a": 3.252, "c": 5.357}, "sites": [["Sc", "2d", "1/3", "2/3", 0.2314], ["N", "1a", 0, 0, 0], ["H", "2d", "1/3", "2/3", 0.6145]], "relaxed_in": "r²SCAN", "starting_structure": "a calculated one, made by putting other elements into a structure from the Materials Project or the Crystallography Open Database and relaxing it with the learned potential PET-OMat"}, "ground_state": {"method": "r²SCAN", "program": "our DFT code", "energy_above_hull_meV_per_atom": 5, "magnetic_order": "none"}, "run_times": {"this_property": ["Our DFT code, r²SCAN single point with Bader charges (5 atoms, 2,025 k-points): 3 s on 4 vCPUs (AMD EPYC)."]}}